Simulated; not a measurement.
{"formula": "Li6WN4", "space_group": "P4_2/nmc", "property": "orbital make-up of the electronic states", "method": {"name": "r²SCAN, with Löwdin's projections of the states", "program": "our DFT code", "known_error": "In our tests on 61 crystals, our DFT code and VASP agreed within 0.05 eV on a centre and 1 point on a share nine times in ten, but another choice of orbitals often changes a share by 10 to 60% of itself, and typically moves a centre by 0.1 eV, or by 0.3 for an early metal's d and 0.7 for a metal's p."}, "notes": ["Our DFT code projects the states on free atoms' orbitals, made orthogonal by Löwdin's method, and our own script averages over energy, so counts and shares are approximate.", "A shell's centre is the mean energy of the middle 80% of its filled states, over all its element's atoms, and its marks are the means around their 10% and 90% points. Its count includes its share of the bonds, so a formally empty shell has one too.", "What a shell has below the lowest energy that is counted, as in the 2s bands of N, O and F, is left out, so its count can be short.", "Energies are from the valence-band top, and states are counted down to −12 eV. A shell may have gaps between its marks, so its centre is a mean and needn't be a level. Weight in a distant band can pull a mark far out, and the centre too.", "The shares of the highest filled and the lowest empty state are means over any states that are degenerate with them. Those within 0.3 eV can differ, since a flatter band nearby can outweigh that state.", "The rest of the states lies in shells that aren't named, such as most elements' outer s, or in no orbital, as between the atoms. Most metals' empty p shells aren't projected on, so their neighbours' counts and shares take in part of that weight.", "These states are calculated without spin–orbit coupling, which would split W 5d.", "The remaining notes are on the crystal's structure and ground state.", "The gap in r²SCAN is typically 20 to 30% too narrow, by our tests."], "values": {"filled_shells": {"W 5d": {"electrons_per_atom": 3.6, "centre_eV": -3.31, "lower_mark_eV": -3.9, "upper_mark_eV": -2.4}, "N 2p": {"electrons_per_atom": 4.5, "centre_eV": -1.88, "lower_mark_eV": -3.6, "upper_mark_eV": -0.4}}, "shares_within_0.3_eV_of_the_valence_band_top_percent": {"N 2p": 96, "the rest": 4}, "shares_within_0.3_eV_of_the_conduction_band_bottom_percent": {"W 5d": 46, "N 2p": 24, "the rest": 30}, "shares_of_the_highest_filled_state_percent": {"N 2p": 97, "the rest": 3}, "shares_of_the_lowest_empty_state_percent": {"W 5d": 51, "N 2p": 22, "the rest": 27}}, "structure": {"origin_choice": 2, "cell": {"a": 6.645, "c": 4.889}, "sites": [["Li", "4d", 0.25, 0.25, 0.1701], ["Li", "8f", 0.537, 0.463, 0.25], ["W", "2a", 0.75, 0.25, 0.75], ["N", "8g", 0.25, 0.5087, 0.4499]], "relaxed_in": "r²SCAN", "starting_structure": "a calculated one from the Materials Project"}, "ground_state": {"method": "r²SCAN", "program": "our DFT code", "energy_above_hull_meV_per_atom": 0, "magnetic_order": "none"}, "run_times": {"this_property": ["Our DFT code, r²SCAN single point with density of states (22 atoms, 80 k-points, 972-point k-mesh for the density of states): 11 s on 16 vCPUs (AMD EPYC)."]}}